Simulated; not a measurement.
{"formula": "K4CuSi2O7", "space_group": "P-1", "property": "orbital make-up of the electronic states", "method": {"name": "r²SCAN+U (U = 3 eV on Cu), with Löwdin's projections of the states", "program": "our DFT code", "known_error": "In our tests on eleven compounds of Cr to Ni, VASP's U, which acts on other orbitals than our DFT code's, gave the d states 1 to 9 points more of the valence edge, in one made the lowest empty state another band's, and moved the d states' centre up by up to 0.4 eV and the anion's p down by up to 0.6 in the five where those were compared, while another choice of orbitals often changes a share by 10 to 60% of itself."}, "notes": ["Our DFT code projects the states on free atoms' orbitals, made orthogonal by Löwdin's method, and our own script averages over energy, so counts and shares are approximate.", "A shell's centre is the mean energy of the middle 80% of its filled states, over all its element's atoms, and its marks are the means around their 10% and 90% points. Its count includes its share of the bonds, so a formally empty shell has one too.", "What a shell has below the lowest energy that is counted, as in the 2s bands of N, O and F, is left out, so its count can be short.", "Energies are from the valence-band top, and states are counted down to −12 eV, or −17 for K 3p. A shell may have gaps between its marks, so its centre is a mean and needn't be a level. Weight in a distant band can pull a mark far out, and the centre too.", "The U lowers the filled states of the shell that it acts on and raises the empty ones, so these figures depend on its size.", "The shares of the highest filled and the lowest empty state are means over any states that are degenerate with them. Those within 0.3 eV can differ, since a flatter band nearby can outweigh that state.", "The rest of the states lies in shells that aren't named, such as most elements' outer s, or in no orbital, as between the atoms. Most metals' empty p shells aren't projected on, so their neighbours' counts and shares take in part of that weight.", "The remaining notes are on the crystal's structure and ground state.", "In our tests on ten oxides and oxychlorides of divalent Cu, the gap in r²SCAN with a U missed measured ones by 0.4 eV on average, and was from 1.0 too narrow to 0.4 too wide.", "r²SCAN+U can choose the wrong magnetic order, or give one to a crystal that really has none."], "caution": "The crystal's structure or ground state is in some doubt; see the notes after the results.", "values": {"filled_shells": {"K 3p": {"electrons_per_atom": 6.0, "centre_eV": -12.4, "lower_mark_eV": -12.6, "upper_mark_eV": -12.2}, "Cu 3d": {"electrons_per_atom": 9.3, "centre_eV": -3.62, "lower_mark_eV": -5.6, "upper_mark_eV": -1.9}, "Si 3p": {"electrons_per_atom": 0.9, "centre_eV": -4.17, "lower_mark_eV": -7.1, "upper_mark_eV": -1.9}, "O 2p": {"electrons_per_atom": 5.2, "centre_eV": -2.68, "lower_mark_eV": -5.4, "upper_mark_eV": -0.9}}, "shares_within_0.3_eV_of_the_valence_band_top_percent": {"O 2p": 77, "Cu 3d": 19, "Si 3p": 1, "the rest": 3}, "shares_within_0.3_eV_of_the_conduction_band_bottom_percent": {"Cu 3d": 57, "O 2p": 37, "Si 3p": 1, "the rest": 5}, "shares_of_the_highest_filled_state_percent": {"O 2p": 78, "Cu 3d": 18, "the rest": 3}, "shares_of_the_lowest_empty_state_percent": {"Cu 3d": 58, "O 2p": 36, "Si 3p": 1, "the rest": 5}}, "structure": {"cell": {"a": 6.057, "b": 6.778, "c": 6.861, "alpha": 113.73, "beta": 99.8, "gamma": 106.52}, "sites": [["K", "2i", 0.1867, 0.4304, 0.7844], ["K", "2i", 0.4289, 0.9528, 0.7194], ["Cu", "1a", 0, 0, 0], ["Si", "2i", 0.2787, 0.4264, 0.2745], ["O", "1h", 0.5, 0.5, 0.5], ["O", "2i", 0.0189, 0.2641, 0.2745], ["O", "2i", 0.2858, 0.658, 0.2624], ["O", "2i", 0.3176, 0.2328, 0.0571]], "relaxed_in": "r²SCAN+U (U = 3 eV on Cu)", "starting_structure": "a calculated one from the Open Quantum Materials Database"}, "ground_state": {"method": "r²SCAN+U", "program": "our DFT code", "energy_above_hull_meV_per_atom": 10, "magnetic_order": "antiferromagnetic"}, "notes_on_the_results": {"notes": ["The highest energy at which K 3p holds most of the states is −12.12 eV, and the next band begins 3.70 eV above that.", "The remaining notes are on the crystal's structure and ground state.", "The electrons with a U may settle in several states, and this is the lowest that a search found in this cell."]}, "run_times": {"this_property": ["Our DFT code, r²SCAN+U single point with density of states (28 atoms, 60 k-points, 450-point k-mesh for the density of states, spin-polarised): 4.6 min on 16 vCPUs (Intel Xeon)."]}}